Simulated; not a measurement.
{"formula": "NdGaO3", "space_group": "Pnma", "property": "the optical frequencies, with the atoms that move in each", "method": {"name": "lattice dynamics at Γ, starting from the crystal as relaxed in vdW-DF3-opt2", "program": "VASP 6.6.1", "run_in": "vdW-DF3-opt2", "as_run": ["VASP calculated the vibrations at Γ from displacements in vdW-DF3-opt2, for the relaxed crystal."], "in_general": "The harmonic frequencies at the zone centre of the primitive cell are calculated in the ground state's own method and magnetic order, for a metal or an insulator. They leave out the longitudinal shift, anharmonicity and the rest of the zone, so they can't show that a crystal is stable. Against 15 or more crystals' measurements, r²SCAN's and HSE06's highest frequency was typically 2 or 3% off, more if soft. Our DFT code gives the force constants, or VASP the forces on displaced atoms, from which our own scripts take them. The scripts impose the crystal's symmetry and the acoustic sum rule, and find the modes.", "caveats": ["Our PAW files hold the 4f electrons of Nd in the core, as those of a trivalent ion, so its 4f moments and levels are left out unless a method treats that shell by name."]}, "notes": ["VASP calculated the vibrations at Γ from displacements in vdW-DF3-opt2, for the relaxed crystal."], "structure": {"cell": {"a": 5.561, "b": 7.744, "c": 5.438}, "sites": [["Nd", "4c", 0.05, 0.25, 0.4878], ["Ga", "4a", 0, 0, 0], ["O", "4c", 0.4799, 0.25, 0.5845], ["O", "8d", 0.208, 0.5452, 0.7085]], "relaxed_in": "vdW-DF3-opt2", "starting_structure": "a measured one from the Crystallography Open Database"}, "values": {"lowest_optical_vibration_at_Γ_in_cm⁻¹": 93, "highest_vibration_at_Γ_without_the_longitudinal_shift_in_cm⁻¹": 659}, "notes_on_the_results": {"notes": ["Optical vibrations at Γ in cm⁻¹, each with the element that has the largest share of its kinetic energy: 93 (86% Nd), 100 (93% Nd), 110 (97% Nd), 115 (75% Nd), 116 (76% Nd), 145 (98% Nd), 148 (90% Nd), 157 (99% Nd), 158 (83% Ga), 162 (75% Ga), 166 (92% Nd), 174 (42% Ga), 178 (40% Ga), 179 (51% Ga), 185 (95% Ga), 213 (99% O), 233 (68% Ga), 234 (87% O), 245 (100% O), 245 (69% Ga), 253 (62% O), 258 (56% Ga), 269 (58% O), 277 (63% O), 280 (77% Ga), 284 (56% Ga), 285 (70% Ga), 289 (100% O), 299 (70% Ga), 314 (67% O), 320 (98% O), 338 (79% O), 343 (96% O), 343 (86% O), 349 (97% O), 356 (98% O), 357 (90% O), 375 (87% O), 382 (100% O), 382 (99% O), 386 (100% O), 421 (90% O), 443 (99% O), 451 (100% O), 455 (97% O), 460 (100% O), 506 (100% O), 514 (89% O), 525 (95% O), 525 (97% O), 540 (96% O), 548 (97% O), 557 (97% O), 571 (98% O), 599 (97% O), 634 (100% O), 659 (100% O). In a polar crystal these are the transverse frequencies.", "Each element's frequency in cm⁻¹, if one of its atoms moved in every primitive cell, all in step, with the other atoms held, as a root mean square over sites and directions: Nd 151, Ga 245 and O 418. The root mean square of all the frequencies at Γ, with the three acoustic ones as zero, is 349 cm⁻¹."]}, "run_times": {"this_calculation": ["VASP, vdW-DF3-opt2 forces in one displaced cell for Γ phonons, 20 runs (20 atoms, 36 k-points): 1.8 to 4.0 min each on 16 vCPUs, summing to 53 min."]}}